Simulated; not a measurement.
{"formula": "CaNb2O3(PO4)2", "space_group": "C2/c", "property": "electronic permittivity and Born charges", "method": {"name": "HSE06 perturbation theory, with the ions held, on the structure from r²SCAN", "program": "dft", "known_error": "In our tests of HSE06 on 19 crystals without moments, the electronic permittivity was typically 2% from the measured one, and at worst 35% too low."}, "notes": ["Those differ slightly, which adds to the error of any difference between the runs, and can by itself fail a check.", "The indices and the reflectance, at normal incidence, hold well below the gap and above the vibrations, and the polarisability is by Clausius and Mossotti's relation. A single permittivity is a mean over directions, and the single index and the reflectance follow from the mean electronic permittivity. The principal indices are listed lowest first, and the birefringence is their spread.", "Tensors have x along a and y in the plane of a and b, and a Born tensor is that of the atom at its site's listed position, with a row for each direction of the field. An element's sites are numbered in the structure's order.", "The structure's stability wasn't tested in HSE06.", "The remaining notes are on the crystal's structure and ground state.", "In a wide-gap oxide of Ti, V, Nb, Ta, Mo or W, the gap in r²SCAN is typically 0 to 15% below the measured edge of absorption, by our tests."], "caution": "Some of these results are doubtful; see the notes after them.", "values": {"electronic_permittivity": 3.61, "refractive_index": 1.9, "principal_refractive_indices": [1.857, 1.911, 1.931], "birefringence": 0.074, "reflectance_below_the_gap": 0.096, "electronic_polarisability_Å3_per_formula_unit": 23.4, "electronic_permittivity_tensor": [[3.67, 0, -0.03], [0, 3.45, 0], [-0.03, 0, 3.71]], "born_charges_e": [{"site": "Ca", "mean": 2.64, "tensor": [[2.55, 0, 0.12], [0, 3.01, 0], [-0.03, 0, 2.37]]}, {"site": "Nb", "mean": 7.38, "tensor": [[7.47, 0.11, -0.44], [-1.18, 6.59, -1.1], [0.11, 0.83, 8.08]]}, {"site": "P", "mean": 4.63, "tensor": [[4.92, -0.96, 0.33], [-0.69, 4.48, 0.03], [-0.32, -0.41, 4.5]]}, {"site": "O1", "mean": -2.92, "tensor": [[-6.06, 0, 0.28], [0, -1.54, 0], [-0.22, 0, -1.17]]}, {"site": "O2", "mean": -1.94, "tensor": [[-1.99, -0.54, -0.47], [-0.61, -2.2, -0.26], [-0.23, -0.06, -1.64]]}, {"site": "O3", "mean": -2.91, "tensor": [[-0.97, -0.23, 0.22], [-0.22, -3.3, 2.21], [0.23, 3.28, -4.45]]}, {"site": "O4", "mean": -2.26, "tensor": [[-1.59, 0.46, 0.79], [0.19, -2.31, -1.03], [0.55, -1.14, -2.9]]}, {"site": "O5", "mean": -2.35, "tensor": [[-1.29, 0.52, -0.57], [0.27, -2.69, 1.83], [-0.17, 1.62, -3.05]]}, {"site": "O6", "mean": -2.42, "tensor": [[-4.8, 0.74, -0.07], [1.46, -1.31, 0.11], [-0.05, 0.06, -1.14]]}]}, "structure": {"cell": {"a": 14.952, "b": 10.811, "c": 5.231, "beta": 93.72}, "sites": [["Ca", "4e", 0, 0.106, 0.25], ["Nb", "8f", 0.1246, 0.3804, 0.2377], ["P", "8f", 0.1476, 0.1671, 0.7452], ["O", "4e", 0, 0.3327, 0.25], ["O", "8f", 0.0842, 0.0689, 0.6342], ["O", "8f", 0.1117, 0.4751, 0.9267], ["O", "8f", 0.1191, 0.2141, 0.006], ["O", "8f", 0.1495, 0.2752, 0.5526], ["O", "8f", 0.2439, 0.1155, 0.7862]], "relaxed_in": "r²SCAN", "starting_structure": "a calculated one from the Materials Project"}, "ground_state": {"method": "r²SCAN", "program": "dft", "energy_above_hull_meV_per_atom": 0, "magnetic_order": "none"}, "notes_on_the_results": {"notes": ["The field's k-mesh was a little too coarse. So HSE06's response is corrected by two thirds of the change that r²SCAN shows from that mesh to a converged one, since HSE06's electronic permittivity changed by about that share in our tests. Uncorrected, the mean electronic permittivity is 3.58."]}, "run_times": {"this_property": ["HSE06 single point (32 atoms, 9 k-points): 16 s on 16 vCPUs (AMD EPYC).", "HSE06 DFPT permittivity and Born charges with their ground state (32 atoms, 9 k-points): 11 min on 16 vCPUs (AMD EPYC).", "r²SCAN DFPT permittivity and Born charges with their ground state (32 atoms, 9 k-points): 70 s on 16 vCPUs (AMD EPYC).", "r²SCAN DFPT permittivity and Born charges with their ground state (32 atoms, 30 k-points, further k-points of its own for the field's response): 64 s on 16 vCPUs (AMD EPYC).", "Together these used 3.5 vCPU-hours."]}}